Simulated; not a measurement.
{"formula": "Cs3BaGe2Cl9", "space_group": "P-3m1", "property": "electric field gradients and quadrupole couplings", "method": {"name": "r²SCAN+rVV10", "program": "dft", "known_error": "In our tests on 74 crystals, 83 quadrupole couplings of various elements lay typically 10% from the measured ones, and within 25% four times in five, though small ones can be far off."}, "notes": ["The gradients are for atoms at rest. Vzz is the tensor's principal value of largest size. A coupling is the size of eQVzz/h, for the isotope's tabulated quadrupole moment Q (Stone, IAEA, INDC(NDS)-0833, 2021). A site's number counts its element's sites in the structure's order.", "The remaining notes are on the crystal's structure and ground state.", "The gap of a halide in r²SCAN+rVV10 is typically 25 to 35% too narrow, by our tests."], "structure": {"cell": {"a": 7.652, "c": 9.709}, "sites": [["Cs", "1a", 0, 0, 0], ["Cs", "2d", "1/3", "2/3", 0.2983], ["Ba", "1b", 0, 0, 0.5], ["Ge", "2d", "1/3", "2/3", 0.846], ["Cl", "3e", 0.5, 0, 0], ["Cl", "6i", 0.1756, 0.8244, 0.6885]], "relaxed_in": "r²SCAN+rVV10", "starting_structure": "a calculated one from the Alexandria database"}, "values": {"sites": {"Cs1": {"Vzz_1e21_V_per_m2": 1.14, "asymmetry": 0.0, "isotope": "133Cs", "quadrupole_coupling_size_MHz": 0.094, "highest_NQR_line_MHz": 0.02}, "Cs2": {"Vzz_1e21_V_per_m2": 0.68, "asymmetry": 0.0, "isotope": "133Cs", "quadrupole_coupling_size_MHz": 0.056, "highest_NQR_line_MHz": 0.012}, "Ba": {"Vzz_1e21_V_per_m2": -4.25, "asymmetry": 0.0, "isotope": "137Ba", "quadrupole_coupling_size_MHz": 24.3, "highest_NQR_line_MHz": 12.1}, "Ge": {"Vzz_1e21_V_per_m2": -0.185, "asymmetry": 0.0, "isotope": "73Ge", "quadrupole_coupling_size_MHz": 0.875, "highest_NQR_line_MHz": 0.146}, "Cl1": {"Vzz_1e21_V_per_m2": 10.9, "asymmetry": 0.03, "Vzz_axis": "towards a neighbouring Ge", "isotope": "35Cl", "quadrupole_coupling_size_MHz": 21.5, "highest_NQR_line_MHz": 10.8}, "Cl2": {"Vzz_1e21_V_per_m2": 7.05, "asymmetry": 0.09, "Vzz_axis": "towards a neighbouring Ge", "isotope": "35Cl", "quadrupole_coupling_size_MHz": 13.9, "highest_NQR_line_MHz": 6.97}}}, "ground_state": {"method": "r²SCAN+rVV10", "program": "dft", "energy_above_hull_meV_per_atom": 68, "magnetic_order": "none"}, "notes_on_the_results": {"notes": ["By Löwdin's projections, Cl1's p orbital along the axis of Vzz holds 1.65 electrons, and the two across it 1.88 each on average; Cl2's p orbital along the axis of Vzz holds 1.70 electrons, and the two across it 1.87 each on average. These counts move charge from anions to cations, so they compare only between sites with like neighbours, and to about 0.03 electron. In our tests such counts followed large changes of a gradient, but not always those of about 10%."]}, "run_times": {"this_property": ["r²SCAN+rVV10 single point with electric field gradients (15 atoms, 100 k-points): 42 s on 4 vCPUs (Intel Xeon).", "r²SCAN+rVV10 single point (15 atoms, 100 k-points): 53 s on 4 vCPUs (Intel Xeon).", "Together these used 6.3 vCPU-minutes."]}}